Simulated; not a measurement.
{"formula": "Ag2BeSiSe4", "space_group": "I-4", "property": "point defect", "of": {"defect": "P on Si's site"}, "method": {"name": "HSE06 supercell at one k-point, with the atoms held where r²SCAN left them after a search in PBEsol, and corrected for its size", "program": "VASP 6.6.1, with our DFT code for the band gap and the permittivities, and pydefect 0.10.1 for the correction", "known_error": "Twenty donors' levels were 0.13 eV from measured ones on average, but the eight deeper than 0.1 eV were 0.3 off and the worst 1.2."}, "notes": ["Charges from +1 to −1 were calculated, in a supercell of 48 atoms whose images lie 10.7 Å apart. There, at one mean-value k-point, away from Γ, VASP relaxed eleven defect structures with PBEsol, and then, with r²SCAN, the best at each charge that the defect held. A relaxation stops, often at its first step in the second functional, once it is predicted to gain under 4 meV more in the first or 8 meV in the second, and that gain is counted. One that runs out of steps may have up to 50 meV left. The size correction (after Kumagai and Oba) uses a static permittivity of 8.9 to 9.6 by axis.", "Only the nearest neighbours are listed, so longer bonds may be left out.", "The remaining notes are on the crystal's structure and ground state.", "r²SCAN puts Cu's and Ag's filled d levels too high, so such a compound's gap is typically 0.6 to 1.1 eV too narrow, and can close."], "caution": "Some of these results are doubtful; see the notes after them.", "values": {"host_band_gap_eV": 2.44, "stable_charges": [1, 0, -1], "transition_levels": [{"charges": "+1/0", "above_valence_band_eV": 1.61, "below_conduction_band_eV": 0.83}, {"charges": "0/-1", "above_valence_band_eV": 1.85, "below_conduction_band_eV": 0.59}]}, "structure": {"cell": {"a": 5.907, "c": 10.243}, "sites": [["Ag", "2a", 0, 0, 0], ["Ag", "2c", 0, 0.5, 0.25], ["Be", "2b", 0, 0, 0.5], ["Si", "2d", 0, 0.5, 0.75], ["Se", "8g", 0.1946, 0.2484, 0.6219]], "relaxed_in": "r²SCAN", "starting_structure": "a calculated one from the Alexandria database"}, "ground_state": {"method": "r²SCAN", "program": "our DFT code", "energy_above_hull_meV_per_atom": 17, "magnetic_order": "none"}, "notes_on_the_results": {"notes": ["VASP then ran HSE06 on three of the defect's structures and on the perfect cell, with the atoms held. Those are the states that were stable in r²SCAN or might become so, and the hybrid hasn't tested any other charge. The valence-band top is the perfect cell's highest level, moved by r²SCAN's step from its k-point to the true top, and the gap of 2.4 eV is HSE06's by our DFT code.", "As the Fermi level rises through the gap, the defect's charge goes from +1 to 0, then −1. (+1/0) lies 1.61 eV above the valence-band top and 0.83 eV below the conduction-band bottom. (0/−1) lies 1.85 eV above the valence-band top and 0.59 eV below the conduction-band bottom.", "Counting from the valence-band top, the study from r²SCAN's energies, in the same gap, has (+1/0) at 1.47 eV; (0/−1) at 1.75 eV.", "At a charge of +1, it has 4 Se at 2.27 Å, where Si had 4 Se at 2.29 Å. At a charge of 0, with one unpaired electron and 82% of the atoms' spin on four Se and one P, it has 4 Se at 2.37 Å, where Si had 4 Se at 2.29 Å. At a charge of −1, it has 4 Se at 2.43 to 2.61 Å, where Si had 4 Se at 2.29 Å.", "HSE06 often makes so wide a gap too narrow, by a few tenths of an eV or, in the widest, by over 2 eV, so levels may lie further from one edge or both than is given, and one just inside the true gap may be missed."]}, "run_times": {"this_property": ["Our DFT code, r²SCAN single point (8 atoms, 4×4×4 k-mesh): 11 s on 4 vCPUs (AMD EPYC).", "Our DFT code, HSE06 single point with band energies (8 atoms, 4×4×4 k-mesh, bands at 2 k-points): 35 s on 16 vCPUs (AMD EPYC).", "Our DFT code, r²SCAN single point with band energies (8 atoms, 5×5×5 k-mesh, bands at 4 k-points): 9 s on 4 vCPUs (AMD EPYC).", "Our DFT code, r²SCAN DFPT Γ-point phonons, permittivity and Born charges with their ground state (8 atoms, 5×5×5 k-mesh, further k-points of its own for the field's response): 58 s on 16 vCPUs (AMD EPYC).", "pydefect, finite-size charge corrections, 12 runs: 2 s each on 4 vCPUs (AMD EPYC), summing to 24 s.", "Its runs, timed or not, include those on the perfect crystal, and the semilocal search for the defect's structures."]}}